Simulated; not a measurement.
{"formula": "ZrB2", "space_group": "P6/mmm", "property": "thermal expansion", "method": {"name": "the quasi-harmonic approximation to first order (Grüneisen's relation), by finite displacements in r²SCAN", "program": "The DFT code for the forces and stresses, with our own scripts for the phonons and their sums", "known_error": "In our test of r²SCAN on 24 metals, mostly elements, the mean coefficient near 300 K was typically 10% from the measured one, and nine in ten were within 27%, while along an axis r²SCAN and PBEsol differed by up to 7 × 10⁻⁶/K in seven metals, and by 17 in a layered one."}, "notes": ["The phonons are frozen waves at 8 special wavevectors, in supercells of up to 18 atoms, with the crystal pulled and pushed by up to 0.8%.", "The modes and the stiffness are kept as at 0 K, so above 300 K a real crystal's coefficient usually rises further than these do.", "The full quasi-harmonic approximation, which lets the crystal soften as it swells and here, as a simplification, takes each frequency as a straight line in the strain, is no surer than the first order.", "The listed modes are at the volume of 0 K, and their Grüneisen parameters are for pressure from all sides. A single mode's is less sure than a group's, above all at a low frequency.", "In a metal the axes are much less sure than their mean.", "Left out are defects, melting and other changes of phase, and any anharmonicity beyond the modes' shift with strain.", "A mean coefficient is over the directions, and at one temperature unless a range is named. The bulk moduli are Reuss's bound. Those at 0 and 300 K are the static lattice's at those temperatures' volumes, so they have only the softening that comes from swelling. The modes are grouped by frequency, and their Grüneisen parameters are weighted by heat capacity. Those, the thermal pressures and any compliances are at the volume of 0 K with zero-point motion, and the mean coefficient is the thermal pressure over three times the modulus there.", "Wavevectors q are in the reciprocal axes of the conventional cell."], "values": {"mean_linear_expansion_at_300_K_1e-6_per_K": 5.0, "expansion_by_axis_at_300_K_1e-6_per_K": {"a": 4.6, "b": 4.6, "c": 5.9}, "thermal_pressure_by_axis_at_300_K_MPa_per_K": {"a": 3.5, "b": 3.5, "c": 3.6}, "compliances_at_0_K_per_TPa": {"S11 + S12": 1.81, "S13": -0.49, "S33": 2.58}, "mean_linear_expansion_by_temperature_1e-6_per_K": {"100 K": 1.3, "200 K": 3.5, "300 K": 5.0, "400 K": 6.0, "500 K": 6.5, "700 K": 7.1, "1000 K": 7.4, "1300 K": 7.5}, "mean_linear_expansion_from_300_to_1000_K_1e-6_per_K": 6.7, "fully_quasi_harmonic_expansion_at_300_K_1e-6_per_K": 5.1, "mean_gruneisen_parameter_at_300_K": 1.37, "mean_frequency_by_third_of_the_modes_cm-1": {"lowest": 223, "middle": 524, "highest": 693}, "gruneisen_parameter_by_third_of_the_modes": {"lowest": 1.4, "middle": 1.3, "highest": 1.4}, "part_of_mean_expansion_by_third_of_the_modes_1e-6_per_K": {"lowest": 2.5, "middle": 1.4, "highest": 1.1}, "thermal_pressure_at_300_K_MPa_per_K": 3.6, "zero_point_swelling_percent_of_volume": 0.78, "volume_at_300_K_Å3_per_atom": 10.39, "density_at_300_K_g_per_cm3": 6.01, "static_bulk_modulus_GPa": 242, "bulk_modulus_at_0_K_GPa": 236, "bulk_modulus_at_300_K_GPa": 234, "heat_capacity_at_constant_pressure_at_300_K_J_per_K_mol_atoms": 16.3, "specific_heat_at_300_K_J_per_g_K": 0.434, "electrons_part_of_heat_capacity_J_per_K_mol_atoms": 0.1, "calculated_wavevectors": [{"at": "q = (1/6, 0, 0)", "percent_of_zone": 7.4, "modes_as_cm-1_and_gruneisen_parameter": [[122, 1.5], [123, 1.1], [172, 1.36], [462, 1.31], [480, 1.77], [488, 1.35], [560, 1.17], [742, 1.53], [783, 1.36]]}, {"at": "q = (1/6, 0, 1/3)", "percent_of_zone": 14.8, "modes_as_cm-1_and_gruneisen_parameter": [[176, 1.22], [195, 1.43], [230, 1.76], [444, 1.27], [472, 1.36], [505, 1.6], [609, 1.02], [748, 1.49], [768, 1.37]]}, {"at": "M", "percent_of_zone": 3.7, "modes_as_cm-1_and_gruneisen_parameter": [[228, 1.42], [230, 1.7], [288, 1.47], [518, 0.89], [529, 1.35], [538, 1.23], [678, 1.84], [690, 1.53], [732, 0.95]]}, {"at": "q = (1/2, 0, 1/3)", "percent_of_zone": 7.4, "modes_as_cm-1_and_gruneisen_parameter": [[223, 1.74], [245, 1.32], [270, 1.32], [516, 0.89], [539, 1.33], [583, 1.1], [666, 1.6], [699, 1.77], [726, 0.94]]}, {"at": "q = (1/6, 1/6, 0)", "percent_of_zone": 7.4, "modes_as_cm-1_and_gruneisen_parameter": [[186, 1.58], [187, 1.25], [238, 1.5], [498, 1.2], [500, 1.57], [547, 1.18], [547, 1.3], [717, 1.64], [766, 1.29]]}, {"at": "q = (1/6, 1/6, 1/3)", "percent_of_zone": 14.8, "modes_as_cm-1_and_gruneisen_parameter": [[201, 1.34], [214, 1.42], [245, 1.55], [493, 1.17], [521, 1.48], [544, 1.32], [597, 1.04], [724, 1.6], [755, 1.29]]}, {"at": "q = (1/3, 1/6, 0)", "percent_of_zone": 14.8, "modes_as_cm-1_and_gruneisen_parameter": [[230, 1.37], [230, 1.67], [279, 1.45], [525, 1.36], [543, 1.22], [550, 1.01], [639, 1.34], [705, 1.67], [728, 1.22]]}, {"at": "q = (1/3, 1/6, 1/3)", "percent_of_zone": 29.6, "modes_as_cm-1_and_gruneisen_parameter": [[222, 1.7], [239, 1.37], [264, 1.31], [541, 1.31], [547, 1.01], [581, 1.1], [630, 1.36], [706, 1.72], [718, 1.18]]}]}, "measured": ["The measured bulk modulus is 240.1 GPa, at 300 K, from the elastic constants, on a single crystal (Okamoto et al., Acta Materialia, 2010).", "The measured linear thermal expansion is 6.93 × 10⁻⁶/K, along c, from 300 to 1,073 K, by differential dilatometry, on a single crystal (Okamoto et al., Acta Materialia, 2010). Expansion usually quickens as a crystal warms, so a value that takes in higher temperatures tends to lie above the one at 300 K.", "The measured linear thermal expansion is 6.66 × 10⁻⁶/K, in the basal plane, from 300 to 1,073 K, by differential dilatometry, on a single crystal (Okamoto et al., Acta Materialia, 2010). Expansion usually quickens as a crystal warms, so a value that takes in higher temperatures tends to lie above the one at 300 K.", "Measured: bulk modulus 218 GPa.", "Measured: bulk modulus 215 GPa (AlB2 type).", "Measured: density 6.1 g/cm³ (theoretical density).", "Measured: density 6.09 g/cm³ (X-ray density).", "Measured: density 6.09 g/cm³ (hexagonal, from X-rays).", "Measured: heat capacity 48.6 J/(mol K) (298 K).", "Measured: heat capacity 48.2 J/(mol K) (C32, 298 K).", "Measured: linear thermal expansion coefficient 5.9 10⁻⁶/K (300 to 1300 K).", "Measured: linear thermal expansion coefficient 6.8 10⁻⁶/K (hexagonal, in the basal plane, 298 to 1273 K).", "Measured: linear thermal expansion coefficient 5.9 10⁻⁶/K (along c, 300 K, high-temperature X-ray powder diffraction).", "Measured: linear thermal expansion coefficient 5.9 10⁻⁶/K (AlB2 type (C32), ceramic).", "Measured: linear thermal expansion coefficient 5.9 10⁻⁶/K (hexagonal, along c, 298 to 1273 K).", "Measured: volume 10.18 Å³/atom (diffraction)."], "structure": {"cell": {"a": 3.168, "c": 3.551}, "sites": [["Zr", "1a", 0, 0, 0], ["B", "2d", "1/3", "2/3", 0.5]], "relaxed_in": "r²SCAN", "starting_structure": "a measured one from the Crystallography Open Database"}, "ground_state": {"method": "r²SCAN", "program": "dft", "energy_above_hull_meV_per_atom": 0, "magnetic_order": "none"}, "notes_on_the_results": {"notes": ["As a check, a set that samples the zone more coarsely (4 special wavevectors, in supercells of up to 12 atoms) gives a mean coefficient of 5.0 × 10⁻⁶/K and a mean Grüneisen parameter of 1.37, both at 300 K. Along an axis the two sets' coefficients differ by up to 0.1 × 10⁻⁶/K. Both sets were chosen by the learned potentials PET-OMAD and PET-MAD, which give 6.8 and 6.7 × 10⁻⁶/K for the mean coefficient at 300 K, on structures that the potentials relaxed and DFT didn't.", "In the coarser set of wavevectors, the Grüneisen parameters of the groups of modes differ by up to 0.01, and their mean frequencies by up to 1%.", "No mode at these wavevectors has a negative Grüneisen parameter.", "In DFT the crystal has no imaginary mode at the wavevectors that were calculated for these numbers, near the volume that zero-point motion gives it. The electrons are smeared by 0.25 eV, which can hide an instability that comes from states near the Fermi level. The crystal is stable throughout the zone in the learned potentials PET-OMAD, PET-MAD and PET-OMat, on structures that the potentials relaxed and DFT didn't.", "A separate calculation of its harmonic spectrum, by frozen waves, found no imaginary mode at its own wavevectors."]}, "run_times": {"this_property": ["The learned potential PET-OMAD, relaxation, and quasi-harmonic phonons in supercells (3-atom unit cell): 46 s on 4 vCPUs (Intel Xeon).", "The learned potential PET-MAD, relaxation, and quasi-harmonic phonons in supercells (3-atom unit cell): 60 s on 4 vCPUs (Intel Xeon).", "The learned potential PET-OMat, relaxation, and quasi-harmonic phonons in supercells (3-atom unit cell): 42 s on 4 vCPUs (Intel Xeon).", "r²SCAN single point, 18 runs: from 5 s (3 atoms, 5,184 k-points) to 9 s (6 atoms, 420 k-points) on 4 vCPUs (AMD EPYC), summing to 2.0 min.", "r²SCAN single point, 116 runs: from 5 s (12 atoms, 240 k-points) to 18 s (18 atoms, 144 k-points) on 16 vCPUs, summing to 15 min.", "Together these used 4.4 vCPU-hours."]}}